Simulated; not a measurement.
{"formula": "Fe9Ga7O24", "space_group": "P1", "property": "refractive index and optical absorption", "method": {"name": "r²SCAN+U by independent particles, moved to HSE06's gap, without excitons, local fields, phonons or spin–orbit coupling", "program": "dft", "known_error": "We have no test on magnets, and in our tests on 54 other crystals with direct gaps over 1.2 eV, it missed the refractive index measured below the gap by 3% on average."}, "notes": ["In a magnet one shift for all transitions is crude, and those within an ion's own shell, which colour many such crystals, are missing.", "The onsets share the error of HSE06's gap. In our tests on 44 magnetic insulators of 3d metals, HSE06 missed the measured gap, mostly an edge of absorption, by 0.7 eV on average, and was usually too wide.", "The remaining notes are on the crystal's structure and ground state.", "In our tests on oxides, the gap in r²SCAN with a U missed measured ones by 0.5 eV on average, and was about as often too wide as too narrow.", "r²SCAN+U can choose the wrong magnetic order, or give one to a crystal that really has none."], "structure": {"cell": {"a": 5.088, "b": 8.759, "c": 9.428, "alpha": 90.1, "beta": 89.91, "gamma": 89.89}, "sites": [["Fe", "1a", 0, 0, 0], ["Fe", "1a", 0.0003, 0.3118, 0.7744], ["Fe", "1a", 0.0127, 0.6869, 0.7866], ["Fe", "1a", 0.3675, 0.6206, 0.2853], ["Fe", "1a", 0.3817, 0.3052, 0.4987], ["Fe", "1a", 0.5132, 0.1169, 0.7877], ["Fe", "1a", 0.867, 0.1857, 0.2849], ["Fe", "1a", 0.882, 0.5001, 0.5005], ["Fe", "1a", 0.8811, 0.8132, 0.2746], ["Ga", "1a", 0.017, 1, 0.5806], ["Ga", "1a", 0.3675, 0.3058, 0.0823], ["Ga", "1a", 0.381, 0.9931, 0.2734], ["Ga", "1a", 0.4992, 0.8003, 0.9983], ["Ga", "1a", 0.5019, 0.4925, 0.7747], ["Ga", "1a", 0.5151, 0.8055, 0.5822], ["Ga", "1a", 0.866, 0.5007, 0.0801], ["O", "1a", 0.0332, 0.6497, 0.3815], ["O", "1a", 0.0353, 0.3209, 0.4106], ["O", "1a", 0.0432, 0.9925, 0.3842], ["O", "1a", 0.1725, 0.4771, 0.6569], ["O", "1a", 0.1752, 0.8222, 0.6424], ["O", "1a", 0.1822, 0.1411, 0.1506], ["O", "1a", 0.2039, 0.4833, 0.1426], ["O", "1a", 0.2084, 0.1624, 0.6493], ["O", "1a", 0.2234, 0.8287, 0.156], ["O", "1a", 0.3432, 0.6507, 0.8822], ["O", "1a", 0.3489, 0.3132, 0.8854], ["O", "1a", 0.3455, 0.9781, 0.9118], ["O", "1a", 0.5366, 0.4844, 0.4086], ["O", "1a", 0.5348, 0.8151, 0.3854], ["O", "1a", 0.5373, 0.1531, 0.3807], ["O", "1a", 0.6676, 0.3311, 0.6566], ["O", "1a", 0.673, 0.6657, 0.1448], ["O", "1a", 0.6779, 0.983, 0.6425], ["O", "1a", 0.7069, 0.3239, 0.1421], ["O", "1a", 0.7016, 0.6414, 0.6512], ["O", "1a", 0.7154, 0.9809, 0.1592], ["O", "1a", 0.8412, 0.4935, 0.8839], ["O", "1a", 0.8408, 0.8226, 0.9127], ["O", "1a", 0.8463, 0.1495, 0.8824]], "relaxed_in": "r²SCAN+U (U = 2.5 eV on Fe)", "starting_structure": "a calculated one from the Materials Project"}, "values": {"refractive_index_at_long_wavelengths": 2.11, "electronic_permittivity": 4.44, "refractive_index_at_589_nm": 2.19, "refractive_index_at_589_nm_by_polarisation": {"at 33° from c": 2.15, "at 34° from b": 2.2, "at 11° from a": 2.22}, "birefringence_at_long_wavelengths": 0.063, "birefringence_at_589_nm": 0.073, "abbe_number": 17, "onset_of_direct_absorption_at_1_per_μm_eV": 3.65, "onset_above_band_gap_eV": 0.29, "onset_of_direct_absorption_at_10_per_μm_eV": 3.94, "direct_absorption_at_589_nm_per_μm": 0, "efficiency_of_an_ideal_solar_cell_0.5_μm_thick_by_direct_absorption_percent": 0.7}, "ground_state": {"method": "r²SCAN+U", "program": "dft", "energy_above_hull_meV_per_atom": 18, "magnetic_order": "antiferromagnetic"}, "notes_on_the_results": {"notes": ["Every transition is moved up by 1.00 eV, which makes the least direct gap 3.36 eV, as in HSE06. That is also its band gap.", "The transition across r²SCAN+U's least direct gap is forbidden or nearly so: its Kane energy 2|p|²/m is under 0.01 eV. The first transition at that point whose mean Kane energy is 1 eV or more lies 1.65 eV higher.", "The polarisations' onsets lie close together: their spread, from where one reaches 1 per μm to where all do, is 0.08 eV.", "Up to 10 eV, the mean ε₂, smoothed by 0.1 eV, has a peak of 4.4 at 5.3 eV."]}, "run_times": {"this_property": ["HSE06 single point with band energies (80 atoms, 4 k-points, bands at 2 k-points, spin-polarised): 2.4 min on 32 vCPUs (Intel Xeon).", "r²SCAN+U single point with independent-particle optics (80 atoms, 56 k-points, 28-point k-mesh for the optics, 668 bands, k·p interpolation between the k-points, spin-polarised): 9.8 min on 16 vCPUs (AMD EPYC).", "r²SCAN+U single point with independent-particle optics (80 atoms, 56 k-points, 1 k-point for the optics, 195 empty bands, spin-polarised): 43 min on 16 vCPUs (AMD EPYC).", "Together these used 15 vCPU-hours."]}}